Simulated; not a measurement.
{"formula": "Ga2SbAs", "space_group": "I-42d", "property": "infrared spectrum", "method": {"name": "r²SCAN+rVV10, from the harmonic vibrations at Γ and the Born charges, with the response to a field in r²SCAN", "program": "dft", "known_error": "In our tests of r²SCAN on 200 measured infrared and Raman lines of 41 crystals, half of the frequencies were within 1.6% and nine in ten within 7%, soft ones worst, but no intensity was compared with a measurement."}, "notes": ["By symmetry, the optical modes are A1 + 3B1, seen in Raman spectra alone; 3B2 + 6E, seen in both Raman and infrared spectra; and 2A2, seen in neither.", "Only a few kinds of bond are examined in naming a mode's motion, so it may also stretch others.", "The lines are at their harmonic, transverse frequencies. Stability away from Γ wasn't calculated. Intensities are areas, averaged over directions and for a mole of the formula as it's written. A relative one has the largest as 100, and is null where symmetry forbids the line. Brackets give the direction of the field that is absorbed. Only the main shares of the kinetic energy are given.", "The values leave out spin–orbit coupling.", "The remaining notes are on the crystal's structure and ground state.", "Without spin–orbit coupling, a narrow gap in r²SCAN+rVV10 of a compound of Sb, Te, Hg or Tl can be too wide as well as too narrow.", "With spin–orbit coupling a gap in r²SCAN+rVV10 is usually too narrow, so it needn't be nearer the real one than the gap without."], "values": {"infrared_active_lines": 9, "strongest_line_cm-1": 258, "its_intensity_km_per_mol": 253, "total_intensity_km_per_mol": 587, "highest_polar_longitudinal_frequency_cm-1": 270, "lines": [{"frequency_cm-1": 66, "symmetry": "E (⊥ c)", "relative_intensity": 0, "raman_active": true, "kinetic_energy": "Ga 47%, Sb 41%"}, {"frequency_cm-1": 90, "symmetry": "E (⊥ c)", "relative_intensity": 0, "raman_active": true, "kinetic_energy": "Ga 59%, As 25%, Sb 16%"}, {"frequency_cm-1": 95, "symmetry": "B1", "relative_intensity": null, "raman_active": true, "kinetic_energy": "Sb 46%, Ga 41%"}, {"frequency_cm-1": 96, "symmetry": "B2 (∥ c)", "relative_intensity": 0, "raman_active": true, "kinetic_energy": "Ga 46%, Sb 28%, As 26%"}, {"frequency_cm-1": 168, "symmetry": "E (⊥ c)", "relative_intensity": 0, "raman_active": true, "kinetic_energy": "Sb 50%, As 43%"}, {"frequency_cm-1": 189, "symmetry": "B1", "relative_intensity": null, "raman_active": true, "kinetic_energy": "Sb 50%, As 33%, Ga 17%", "motion": "stretches Ga–Sb"}, {"frequency_cm-1": 192, "symmetry": "A1", "relative_intensity": null, "raman_active": true, "kinetic_energy": "Ga 100%"}, {"frequency_cm-1": 192, "symmetry": "A2", "relative_intensity": null, "raman_active": false, "kinetic_energy": "Ga 100%", "motion": "stretches Ga–Sb"}, {"frequency_cm-1": 218, "symmetry": "E (⊥ c)", "relative_intensity": 8, "raman_active": true, "kinetic_energy": "Ga 53%, Sb 44%", "motion": "stretches Ga–Sb"}, {"frequency_cm-1": 220, "symmetry": "B2 (∥ c)", "relative_intensity": 11, "raman_active": true, "kinetic_energy": "Ga 63%, Sb 35%", "motion": "stretches Ga–Sb"}, {"frequency_cm-1": 223, "symmetry": "A2", "relative_intensity": null, "raman_active": false, "kinetic_energy": "Ga 100%"}, {"frequency_cm-1": 236, "symmetry": "B1", "relative_intensity": null, "raman_active": true, "kinetic_energy": "As 54%, Ga 41%", "motion": "stretches Ga–As"}, {"frequency_cm-1": 240, "symmetry": "E (⊥ c)", "relative_intensity": 46, "raman_active": true, "kinetic_energy": "Ga 48%, As 40%", "motion": "stretches Ga–As and Ga–Sb"}, {"frequency_cm-1": 257, "symmetry": "B2 (∥ c)", "relative_intensity": 67, "raman_active": true, "kinetic_energy": "As 50%, Ga 49%", "motion": "stretches Ga–As"}, {"frequency_cm-1": 258, "symmetry": "E (⊥ c)", "relative_intensity": 100, "raman_active": true, "kinetic_energy": "As 53%, Ga 46%", "motion": "stretches Ga–As"}]}, "structure": {"cell": {"a": 5.88, "c": 11.717}, "sites": [["Ga", "8d", 0.2749, 0.25, 0.125], ["Sb", "4a", 0, 0, 0], ["As", "4b", 0, 0, 0.5]], "relaxed_in": "r²SCAN+rVV10", "starting_structure": "a calculated one from the Alexandria database"}, "ground_state": {"method": "r²SCAN+rVV10", "program": "dft", "energy_above_hull_meV_per_atom": 17, "magnetic_order": "none"}, "notes_on_the_results": {"notes": ["The Born charges, as means over directions and each element's atoms, are 1.94 for Ga, −1.56 for Sb and −2.33 for As."]}, "run_times": {"this_property": ["r²SCAN+rVV10 finite-difference Γ-point phonons with their ground state (8 atoms, 200 k-points): 6 s on one H100 GPU.", "r²SCAN DFPT permittivity and Born charges with their ground state (8 atoms, 200 k-points, further k-points of its own for the field's response): 61 s on 16 vCPUs (AMD EPYC).", "Together these used 16 vCPU-minutes and 6 s of an H100."]}}